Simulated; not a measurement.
{"formula": "C4H9CaCl2N3O11", "space_group": "P-1", "property": "electric field gradients and quadrupole couplings", "method": {"name": "r²SCAN+rVV10", "program": "dft", "known_error": "In our tests on 74 crystals, 83 quadrupole couplings of various elements lay typically 10% from the measured ones, and within 25% four times in five, though small ones can be far off."}, "notes": ["The gradients are for atoms at rest. Vzz is the tensor's principal value of largest size. A coupling is the size of eQVzz/h, for the isotope's tabulated quadrupole moment Q (Stone, IAEA, INDC(NDS)-0833, 2021). A site's number counts its element's sites in the structure's order.", "Our tests had no ²H, and no ¹⁴N in a molecule. Where water or a CH₃, NH₃ or NH₄ group turns, a measured coupling is an average, and can be far smaller.", "The remaining notes are on the crystal's structure and ground state.", "In a crystal of molecules, the gap in r²SCAN+rVV10 was typically 35 to 45% narrower than by G₀W₀ in our tests."], "caution": "Some of these results are doubtful; see the notes after them.", "structure": {"cell": {"a": 6.835, "b": 9.754, "c": 10.332, "alpha": 62.86, "beta": 85.05, "gamma": 85.91}, "sites": [["Ca", "2i", 0.0197, 0.1162, 0.1112], ["C", "2i", 0.118, 0.2568, 0.7976], ["C", "2i", 0.2336, 0.4704, 0.8062], ["C", "2i", 0.2234, 0.4693, 0.5777], ["C", "2i", 0.2702, 0.5448, 0.6521], ["O", "2i", 0.0551, 0.1217, 0.8641], ["O", "2i", 0.1167, 0.2111, 0.4327], ["O", "2i", 0.1733, 0.891, 0.6837], ["O", "2i", 0.1585, 0.2931, 0.1783], ["O", "2i", 0.1953, 0.9157, 0.3487], ["O", "2i", 0.2572, 0.4515, 0.2754], ["O", "2i", 0.2967, 0.7854, 0.9819], ["O", "2i", 0.3715, 0.0191, 0.1216], ["O", "2i", 0.3729, 0.7474, 0.2681], ["O", "2i", 0.4352, 0.2178, 0.3207], ["O", "2i", 0.4553, 0.0994, 0.6613], ["N", "2i", 0.1572, 0.3294, 0.8749], ["N", "2i", 0.1441, 0.328, 0.6493], ["N", "2i", 0.2749, 0.5374, 0.8865], ["H", "2i", 0.1173, 0.2689, 0.5934], ["H", "2i", 0.1077, 0.8823, 0.6085], ["H", "2i", 0.2451, 0.4829, 0.9954], ["H", "2i", 0.2465, 0.5145, 0.4608], ["H", "2i", 0.3248, 0.6454, 0.839], ["H", "2i", 0.2855, 0.9542, 0.6367], ["H", "2i", 0.3091, 0.7477, 0.0856], ["H", "2i", 0.3343, 0.6567, 0.5977], ["H", "2i", 0.4075, 0.8521, 0.9373], ["Cl", "2i", 0.2444, 0.2937, 0.3033], ["Cl", "2i", 0.3732, 0.8936, 0.2716]], "relaxed_in": "r²SCAN+rVV10", "starting_structure": "a measured one from the Crystallography Open Database"}, "values": {"sites": {"Ca": {"Vzz_1e21_V_per_m2": 1.57, "asymmetry": 0.16, "isotope": "43Ca", "quadrupole_coupling_size_MHz": 1.55, "highest_NQR_line_MHz": 0.332}, "C1": {"Vzz_1e21_V_per_m2": 2.39, "asymmetry": 0.64}, "C2": {"Vzz_1e21_V_per_m2": 3.4, "asymmetry": 0.51}, "C3": {"Vzz_1e21_V_per_m2": -3.8, "asymmetry": 0.72}, "C4": {"Vzz_1e21_V_per_m2": 1.25, "asymmetry": 0.9}, "O1": {"Vzz_1e21_V_per_m2": 12.2, "asymmetry": 0.85, "isotope": "17O", "quadrupole_coupling_size_MHz": 7.56, "highest_NQR_line_MHz": 2.05}, "O2": {"Vzz_1e21_V_per_m2": 19.7, "asymmetry": 0.1, "isotope": "17O", "quadrupole_coupling_size_MHz": 12.2, "highest_NQR_line_MHz": 3.65}, "O3": {"Vzz_1e21_V_per_m2": -15.2, "asymmetry": 0.74, "isotope": "17O", "quadrupole_coupling_size_MHz": 9.41, "highest_NQR_line_MHz": 2.6}, "O4": {"Vzz_1e21_V_per_m2": 19.9, "asymmetry": 0.07, "isotope": "17O", "quadrupole_coupling_size_MHz": 12.3, "highest_NQR_line_MHz": 3.69}, "O5": {"Vzz_1e21_V_per_m2": 19.6, "asymmetry": 0.07, "isotope": "17O", "quadrupole_coupling_size_MHz": 12.1, "highest_NQR_line_MHz": 3.63}, "O6": {"Vzz_1e21_V_per_m2": 19.3, "asymmetry": 0.04, "isotope": "17O", "quadrupole_coupling_size_MHz": 12.0, "highest_NQR_line_MHz": 3.59}, "O7": {"Vzz_1e21_V_per_m2": -14.7, "asymmetry": 0.76, "isotope": "17O", "quadrupole_coupling_size_MHz": 9.07, "highest_NQR_line_MHz": 2.5}, "O8": {"Vzz_1e21_V_per_m2": 20.0, "asymmetry": 0.1, "isotope": "17O", "quadrupole_coupling_size_MHz": 12.4, "highest_NQR_line_MHz": 3.7}, "O9": {"Vzz_1e21_V_per_m2": 19.4, "asymmetry": 0.06, "isotope": "17O", "quadrupole_coupling_size_MHz": 12.0, "highest_NQR_line_MHz": 3.61}, "O10": {"Vzz_1e21_V_per_m2": 19.2, "asymmetry": 0.02, "isotope": "17O", "quadrupole_coupling_size_MHz": 11.9, "highest_NQR_line_MHz": 3.57}, "O11": {"Vzz_1e21_V_per_m2": 19.2, "asymmetry": 0.08, "isotope": "17O", "quadrupole_coupling_size_MHz": 11.9, "highest_NQR_line_MHz": 3.56}, "N1": {"Vzz_1e21_V_per_m2": -6.01, "asymmetry": 0.88, "isotope": "14N", "quadrupole_coupling_size_MHz": 2.97, "highest_NQR_line_MHz": 2.88}, "N2": {"Vzz_1e21_V_per_m2": -5.69, "asymmetry": 0.3, "isotope": "14N", "quadrupole_coupling_size_MHz": 2.81, "highest_NQR_line_MHz": 2.32}, "N3": {"Vzz_1e21_V_per_m2": -6.7, "asymmetry": 0.3, "isotope": "14N", "quadrupole_coupling_size_MHz": 3.31, "highest_NQR_line_MHz": 2.73}, "H1": {"Vzz_1e21_V_per_m2": 3.18, "asymmetry": 0.17, "isotope": "2H", "quadrupole_coupling_size_MHz": 0.22, "highest_NQR_line_MHz": 0.174}, "H2": {"Vzz_1e21_V_per_m2": 4.01, "asymmetry": 0.12, "isotope": "2H", "quadrupole_coupling_size_MHz": 0.277, "highest_NQR_line_MHz": 0.216}, "H3": {"Vzz_1e21_V_per_m2": 3.54, "asymmetry": 0.15, "isotope": "2H", "quadrupole_coupling_size_MHz": 0.245, "highest_NQR_line_MHz": 0.193}, "H4": {"Vzz_1e21_V_per_m2": 2.73, "asymmetry": 0.06, "isotope": "2H", "quadrupole_coupling_size_MHz": 0.189, "highest_NQR_line_MHz": 0.144}, "H5": {"Vzz_1e21_V_per_m2": 3.54, "asymmetry": 0.16, "isotope": "2H", "quadrupole_coupling_size_MHz": 0.245, "highest_NQR_line_MHz": 0.193}, "H6": {"Vzz_1e21_V_per_m2": 4.13, "asymmetry": 0.12, "isotope": "2H", "quadrupole_coupling_size_MHz": 0.285, "highest_NQR_line_MHz": 0.222}, "H7": {"Vzz_1e21_V_per_m2": 3.95, "asymmetry": 0.12, "isotope": "2H", "quadrupole_coupling_size_MHz": 0.273, "highest_NQR_line_MHz": 0.213}, "H8": {"Vzz_1e21_V_per_m2": 2.9, "asymmetry": 0.09, "isotope": "2H", "quadrupole_coupling_size_MHz": 0.201, "highest_NQR_line_MHz": 0.155}, "H9": {"Vzz_1e21_V_per_m2": 3.84, "asymmetry": 0.13, "isotope": "2H", "quadrupole_coupling_size_MHz": 0.265, "highest_NQR_line_MHz": 0.208}, "Cl1": {"Vzz_1e21_V_per_m2": 1.62, "asymmetry": 0.53, "Vzz_axis": "at 76° to its shortest bond (to O)", "isotope": "35Cl", "quadrupole_coupling_size_MHz": 3.2, "highest_NQR_line_MHz": 1.68}, "Cl2": {"Vzz_1e21_V_per_m2": 1.21, "asymmetry": 0.57, "Vzz_axis": "towards a neighbouring O", "isotope": "35Cl", "quadrupole_coupling_size_MHz": 2.4, "highest_NQR_line_MHz": 1.26}}}, "ground_state": {"method": "r²SCAN+rVV10", "program": "dft", "energy_above_hull_meV_per_atom": 613, "magnetic_order": "none"}, "notes_on_the_results": {"notes": ["By Löwdin's projections, Cl1's p orbital along the axis of Vzz holds 1.01 electrons, and the two across it 1.00 each on average; Cl2's p orbital along the axis of Vzz holds 1.02 electrons, and the two across it 1.00 each on average. These counts move charge from anions to cations, so they compare only between sites with like neighbours, and to about 0.03 electron. In our tests an imbalance of under 0.2 electron followed the gradient poorly.", "Where the asymmetry is near 1, Vzz's sign and axis say little.", "The remaining notes are on the crystal's structure and ground state.", "Its volume ends 7% smaller than in the measured structure from which it began. The calculation leaves out thermal and zero-point expansion."]}, "run_times": {"this_property": ["r²SCAN+rVV10 single point with electric field gradients (60 atoms, 72 k-points): 40 s on 16 vCPUs (Intel Xeon).", "r²SCAN+rVV10 single point (60 atoms, 72 k-points): 35 s on 16 vCPUs (AMD EPYC).", "Together these used 20 vCPU-minutes."]}}